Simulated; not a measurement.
{"formula": "KBeVTe3", "space_group": "P2_1/m", "property": "orbital make-up of the electronic states", "method": {"name": "r²SCAN+rVV10, with Löwdin's projections of the states", "program": "our DFT code", "known_error": "In our tests on 61 crystals, our DFT code and VASP agreed within 0.05 eV on a centre and 1 point on a share nine times in ten, but another choice of orbitals often changes a share by 10 to 60% of itself, and typically moves a centre by 0.1 eV, or by 0.3 for an early metal's d and 0.7 for a metal's p."}, "notes": ["Our DFT code projects the states on free atoms' orbitals, made orthogonal by Löwdin's method, and our own script averages over energy, so counts and shares are approximate.", "A shell's centre is the mean energy of the middle 80% of its filled states, over all its element's atoms, and its marks are the means around their 10% and 90% points. Its count includes its share of the bonds, so a formally empty shell has one too.", "Energies are from the valence-band top, and states are counted down to −17 eV. A shell may have gaps between its marks, so its centre is a mean and needn't be a level. Weight in a distant band can pull a mark far out, and the centre too.", "The shares of the highest filled and the lowest empty state are means over any states that are degenerate with them. Those within 0.3 eV can differ, since a flatter band nearby can outweigh that state.", "The rest of the states lies in shells that aren't named, such as most elements' outer s, or in no orbital, as between the atoms. Most metals' empty p shells aren't projected on, so their neighbours' counts and shares take in part of that weight.", "These states are calculated without spin–orbit coupling, which would split Te 5p, and could mix or swap the make-up of the band edges.", "The remaining notes are on the crystal's structure and ground state.", "Without a U, the gap in r²SCAN+rVV10 of a compound with moments on an open d shell can be several times too narrow.", "With spin–orbit coupling a gap in r²SCAN+rVV10 is usually too narrow, so it needn't be nearer the real one than the gap without.", "r²SCAN+rVV10 can choose the wrong magnetic order, or give one to a crystal that really has none."], "caution": "The crystal's structure or ground state is in some doubt; see the notes after the results.", "structure": {"cell": {"a": 9.393, "b": 4.025, "c": 9.726, "beta": 112.5}, "sites": [["K", "2e", 0.1878, 0.25, 0.2334], ["Be", "2e", 0.0784, 0.25, 0.5939], ["V", "2e", 0.6412, 0.25, 0.1238], ["Te", "2e", 0.1422, 0.25, 0.8578], ["Te", "2e", 0.5361, 0.25, 0.8285], ["Te", "2e", 0.7916, 0.25, 0.4565]], "relaxed_in": "r²SCAN+rVV10", "starting_structure": "a calculated one from the Alexandria database"}, "values": {"filled_shells": {"K 3p": {"electrons_per_atom": 6.0, "centre_eV": -14.58, "lower_mark_eV": -14.7, "upper_mark_eV": -14.5}, "V 3d": {"electrons_per_atom": 3.8, "centre_eV": -1.48, "lower_mark_eV": -3.6, "upper_mark_eV": -0.5}, "Te 5s": {"electrons_per_atom": 1.7, "centre_eV": -11.11, "lower_mark_eV": -12.0, "upper_mark_eV": -8.2}, "Te 5p": {"electrons_per_atom": 4.5, "centre_eV": -2.66, "lower_mark_eV": -4.6, "upper_mark_eV": -1.1}}, "shares_within_0.3_eV_of_the_valence_band_top_percent": {"Te 5p": 77, "V 3d": 18, "Te 5s": 1, "the rest": 4}, "shares_within_0.3_eV_of_the_conduction_band_bottom_percent": {"V 3d": 67, "Te 5p": 28, "Te 5s": 1, "the rest": 4}, "shares_of_the_highest_filled_state_percent": {"Te 5p": 92, "V 3d": 3, "Te 5s": 1, "the rest": 3}, "shares_of_the_lowest_empty_state_percent": {"V 3d": 66, "Te 5p": 24, "Te 5s": 3, "the rest": 7}, "other_spins_edge_below_the_valence_band_top_eV": 0.24, "other_spins_edge_above_the_conduction_band_bottom_eV": 0.98, "top_and_bottom_have_opposite_spins": true}, "ground_state": {"method": "r²SCAN+rVV10", "program": "our DFT code", "energy_above_hull_meV_per_atom": 21, "magnetic_order": "ferromagnetic", "kind_of_order_is_decided_in_this_method": false}, "notes_on_the_results": {"notes": ["The highest energy at which K 3p holds most of the states is −14.50 eV, and the next band begins 1.85 eV above that.", "The remaining notes are on the crystal's structure and ground state.", "The magnetic order is undecided, since the lowest states are too close to rank with confidence.", "The gap depends on the order: in r²SCAN+rVV10 and on the same k-points, another state, with opposed spins and no net moment, has a gap that is 0.06 eV wider."]}, "run_times": {"this_property": ["Our DFT code, r²SCAN+rVV10 single point with density of states (12 atoms, 112 k-points, 686-point k-mesh for the density of states, spin-polarised): 3.2 min on 16 vCPUs (Intel Xeon)."]}}